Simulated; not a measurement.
{"material": "amorphous Nd₁O₁.₀₉N₀.₂₇ on GaN", "family": "amorphous insulators on GaN and silicon carbide", "design": {"channel": "GaN", "host": "Nd", "guest": null, "share": 0.4, "nitrogen": 0.2}, "what": "one periodic stack of amorphous Nd₁O₁.₀₉N₀.₂₇ and GaN(0001), with two interfaces", "formula": "Ga120Nd41H18N133O51", "method": "Quenched from the melt with the learned potential PET-MAD, and partly relaxed in r²SCAN (our DFT code) with the channel's inner planes held. The barriers use this stack's line-up, HSE06 edges for the channel, and dielectric-dependent PBE0 edges for the vibrating glass. The channel is two mirrored halves, whose backs are capped with hydrogen and face each other across a gap.", "check_against_measurements": {"summary": "Barriers for holes were compared with 18 photoemission values from three groups, mostly of simple oxides on GaN. A change of insulator within one group's values was 0.63 eV off, against 1.03 eV for predicting no change, but among the metal oxides alone it was hardly better than predicting no change. Barriers for electrons failed the same check (1.6 eV off, no better than no change), and oxynitrides, the interface's own dipole and the other properties are unchecked.", "properties": {"barrier for holes": {"bar": "missed, with an error in a change of 0.63 eV, where 0.5 was allowed and predicting no change gives 1.03", "least_change_taken_as_resolved": "0.65 eV"}}, "failed": {"barrier for electrons": "an error in a change of 1.63 eV, against a bar of 0.50 and 1.60 for predicting no change"}}, "known_limit": "Against 12 measured cases on GaN and SiC, ten of this method's conduction edges were within about 0.8 eV, as often high as low. MgO's was about 3 eV too low, and that of an oxide of Al and Ti 1.5 eV too high. So a change in the barrier for electrons between insulators was no better than predicting none. Where our DFT code holds a lanthanide's 4f shell in the core, it uses pslibrary's PAW files with an added f projector. That projector was set by agreement with VASP, so a repeat in VASP isn't wholly independent.", "caveats": ["The learned potential treated Nd as La. DFT has Nd with its 4f shell in the core, so the edges leave out any 4f levels.", "By our own rule, a cell is partly crystallised if its cations' strongest Bragg peak is over half a perfect crystal's. Glassy ones have 0.15 to 0.4 of it, and some lie between.", "The hybrid's gaps of these glasses can miss those of real films by about 2 eV either way. Silica's is 9.9 eV against a measured 8.9 (Afanas'ev and Stesmans, 2000), and MgO's barriers on GaN are 2.3 eV for holes and 0.1 for electrons, against a measured 1.2 and 2.8 (Supardan and colleagues, 2019)."], "caution": "Some of these results are doubtful; see the notes after them.", "quench_ps": 13.8, "partly_crystallised": false, "strongest_bragg_peak_of_the_cations": 0.351, "barriers_ev": {"electrons": 0.904, "holes": -0.695}, "r2scan_gap_at_one_k_point_ev": 1.514, "largest_force_left_ev_angstrom": 0.35, "structure_from_learned_potential": {"lattice_angstrom": [[9.567, 5.524, 0.0], [-9.567, 5.524, 0.0], [0.0, 0.0, 49.399]], "sites_fractional": [["Ga", 0.0241, 0.5038, 0.5674], ["Ga", 0.1687, 0.8376, 0.57], ["Ga", 0.0014, 0.0098, 0.5695], ["Ga", 0.1734, 0.3603, 0.5666], ["Ga", 0.3205, 0.6532, 0.5673], ["Ga", 0.3344, 0.1719, 0.5598], ["Ga", 0.4926, 0.4894, 0.5675], ["Ga", 0.6629, 0.8248, 0.5706], ["Ga", 0.5038, 0.9987, 0.5704], ["Ga", 0.6722, 0.3343, 0.5674], ["Ga", 0.8374, 0.6638, 0.5697], ["Ga", 0.8394, 0.1757, 0.568], ["N", 0.1705, 0.6799, 0.5533], ["N", 0.3365, 0.0034, 0.5564], ["N", 0.1691, 0.1796, 0.5561], ["N", 0.3431, 0.5054, 0.5518], ["N", 0.4953, 0.8272, 0.5574], ["N", 0.5062, 0.333, 0.5533], ["N", 0.6671, 0.6599, 0.5567], ["N", 0.8292, 0.9991, 0.5568], ["N", 0.6671, 0.1647, 0.5554], ["N", 0.8459, 0.5007, 0.5567], ["N", 0.0014, 0.8396, 0.5571], ["N", 0.9998, 0.3318, 0.5522], ["Ga", 0.1669, 0.6682, 0.5146], ["Ga", 0.3339, 0.9973, 0.5153], ["Ga", 0.1644, 0.1682, 0.5149], ["Ga", 0.3348, 0.5008, 0.5137], ["Ga", 0.4996, 0.8319, 0.5166], ["Ga", 0.5029, 0.3357, 0.5139], ["Ga", 0.6669, 0.6664, 0.5163], ["Ga", 0.8321, 0.9997, 0.5164], ["Ga", 0.6669, 0.166, 0.5157], ["Ga", 0.8358, 0.5007, 0.5161], ["Ga", 0.0002, 0.8338, 0.5165], ["Ga", 0.9993, 0.3329, 0.5139], ["N", 0.0, 0.5, 0.5024], ["N", 0.1667, 0.8333, 0.5024], ["N", 0.0, 0.0, 0.5024], ["N", 0.1667, 0.3333, 0.5024], ["N", 0.3333, 0.6667, 0.5024], ["N", 0.3333, 0.1667, 0.5024], ["N", 0.5, 0.5, 0.5024], ["N", 0.6667, 0.8333, 0.5024], ["N", 0.5, 0.0, 0.5024], ["N", 0.6667, 0.3333, 0.5024], ["N", 0.8333, 0.6667, 0.5024], ["N", 0.8333, 0.1667, 0.5024], ["Ga", 0.0, 0.5, 0.4628], ["Ga", 0.1667, 0.8333, 0.4628], ["Ga", 0.0, 0.0, 0.4628], ["Ga", 0.1667, 0.3333, 0.4628], ["Ga", 0.3333, 0.6667, 0.4628], ["Ga", 0.3333, 0.1667, 0.4628], ["Ga", 0.5, 0.5, 0.4628], ["Ga", 0.6667, 0.8333, 0.4628], ["Ga", 0.5, 0.0, 0.4628], ["Ga", 0.6667, 0.3333, 0.4628], ["Ga", 0.8333, 0.6667, 0.4628], ["Ga", 0.8333, 0.1667, 0.4628], ["N", 0.1667, 0.6667, 0.4499], ["N", 0.3333, 1.0, 0.4499], ["N", 0.1667, 0.1667, 0.4499], ["N", 0.3333, 0.5, 0.4499], ["N", 0.5, 0.8333, 0.4499], ["N", 0.5, 0.3333, 0.4499], ["N", 0.6667, 0.6667, 0.4499], ["N", 0.8333, 1.0, 0.4499], ["N", 0.6667, 0.1667, 0.4499], ["N", 0.8333, 0.5, 0.4499], ["N", 0.0, 0.8333, 0.4499], ["N", 1.0, 0.3333, 0.4499], ["Ga", 0.1667, 0.6667, 0.4102], ["Ga", 0.3333, 1.0, 0.4102], ["Ga", 0.1667, 0.1667, 0.4102], ["Ga", 0.3333, 0.5, 0.4102], ["Ga", 0.5, 0.8333, 0.4102], ["Ga", 0.5, 0.3333, 0.4102], ["Ga", 0.6667, 0.6667, 0.4102], ["Ga", 0.8333, 1.0, 0.4102], ["Ga", 0.6667, 0.1667, 0.4102], ["Ga", 0.8333, 0.5, 0.4102], ["Ga", 0.0, 0.8333, 0.4102], ["Ga", 1.0, 0.3333, 0.4102], ["N", 0.0, 0.5, 0.3973], ["N", 0.1667, 0.8333, 0.3973], ["N", 0.0, 0.0, 0.3973], ["N", 0.1667, 0.3333, 0.3973], ["N", 0.3333, 0.6667, 0.3973], ["N", 0.3333, 0.1667, 0.3973], ["N", 0.5, 0.5, 0.3973], ["N", 0.6667, 0.8333, 0.3973], ["N", 0.5, 0.0, 0.3973], ["N", 0.6667, 0.3333, 0.3973], ["N", 0.8333, 0.6667, 0.3973], ["N", 0.8333, 0.1667, 0.3973], ["Ga", 0.0, 0.5, 0.3577], ["Ga", 0.1667, 0.8333, 0.3577], ["Ga", 0.0, 0.0, 0.3577], ["Ga", 0.1667, 0.3333, 0.3577], ["Ga", 0.3333, 0.6667, 0.3577], ["Ga", 0.3333, 0.1667, 0.3577], ["Ga", 0.5, 0.5, 0.3577], ["Ga", 0.6667, 0.8333, 0.3577], ["Ga", 0.5, 0.0, 0.3577], ["Ga", 0.6667, 0.3333, 0.3577], ["Ga", 0.8333, 0.6667, 0.3577], ["Ga", 0.8333, 0.1667, 0.3577], ["N", 0.1667, 0.6667, 0.3447], ["N", 0.3333, 1.0, 0.3447], ["N", 0.1667, 0.1667, 0.3447], ["N", 0.3333, 0.5, 0.3447], ["N", 0.5, 0.8333, 0.3447], ["N", 0.5, 0.3333, 0.3447], ["N", 0.6667, 0.6667, 0.3447], ["N", 0.8333, 1.0, 0.3447], ["N", 0.6667, 0.1667, 0.3447], ["N", 0.8333, 0.5, 0.3447], ["N", 0.0, 0.8333, 0.3447], ["N", 1.0, 0.3333, 0.3447], ["H", 0.3333, 1.0, 0.3241], ["H", 0.1667, 0.1667, 0.3241], ["H", 0.3333, 0.5, 0.3241], ["H", 0.5, 0.8333, 0.3241], ["H", 0.6667, 0.6667, 0.3241], ["H", 0.6667, 0.1667, 0.3241], ["H", 0.8333, 0.5, 0.3241], ["H", 0.0, 0.8333, 0.3241], ["H", 1.0, 0.3333, 0.3241], ["Ga", 0.9929, 0.4987, 0.0074], ["Ga", 0.18, 0.84, 0.9973], ["Ga", 0.9996, 0.9995, 0.0071], ["Ga", 0.1686, 0.3462, 0.9993], ["Ga", 0.3334, 0.6668, 0.0126], ["Ga", 0.3311, 0.171, 0.9984], ["Ga", 0.506, 0.5084, 0.9938], ["Ga", 0.6532, 0.8371, 0.9994], ["Ga", 0.5197, 0.994, 0.9965], ["Ga", 0.6532, 0.3108, 0.9984], ["Ga", 0.8361, 0.6736, 0.9949], ["Ga", 0.8449, 0.1665, 0.0011], ["N", 0.1629, 0.6669, 0.0134], ["N", 0.3462, 0.006, 0.0103], ["N", 0.1641, 0.1735, 0.0129], ["N", 0.3393, 0.5011, 0.0136], ["N", 0.4951, 0.8332, 0.0177], ["N", 0.4983, 0.3378, 0.0112], ["N", 0.6702, 0.6744, 0.0107], ["N", 0.8305, 0.9939, 0.0143], ["N", 0.6753, 0.1602, 0.0137], ["N", 0.8239, 0.4972, 0.0108], ["N", 0.0089, 0.8345, 0.0116], ["N", 0.0035, 0.3386, 0.0147], ["Ga", 0.1646, 0.6683, 0.0546], ["Ga", 0.3367, 0.0016, 0.0509], ["Ga", 0.1684, 0.1688, 0.053], ["Ga", 0.3354, 0.4961, 0.0535], ["Ga", 0.5034, 0.8374, 0.0556], ["Ga", 0.4998, 0.3348, 0.0511], ["Ga", 0.6664, 0.6675, 0.0506], ["Ga", 0.8311, 0.9989, 0.0536], ["Ga", 0.667, 0.1657, 0.0525], ["Ga", 0.8281, 0.4994, 0.0522], ["Ga", 0.0003, 0.8309, 0.0524], ["Ga", 0.0002, 0.3319, 0.054], ["N", 0.0, 0.5, 0.0655], ["N", 0.1667, 0.8333, 0.0655], ["N", 0.0, 0.0, 0.0655], ["N", 0.1667, 0.3333, 0.0655], ["N", 0.3333, 0.6667, 0.0655], ["N", 0.3333, 0.1667, 0.0655], ["N", 0.5, 0.5, 0.0655], ["N", 0.6667, 0.8333, 0.0655], ["N", 0.5, 0.0, 0.0655], ["N", 0.6667, 0.3333, 0.0655], ["N", 0.8333, 0.6667, 0.0655], ["N", 0.8333, 0.1667, 0.0655], ["Ga", 0.0, 0.5, 0.1051], ["Ga", 0.1667, 0.8333, 0.1051], ["Ga", 0.0, 0.0, 0.1051], ["Ga", 0.1667, 0.3333, 0.1051], ["Ga", 0.3333, 0.6667, 0.1051], ["Ga", 0.3333, 0.1667, 0.1051], ["Ga", 0.5, 0.5, 0.1051], ["Ga", 0.6667, 0.8333, 0.1051], ["Ga", 0.5, 0.0, 0.1051], ["Ga", 0.6667, 0.3333, 0.1051], ["Ga", 0.8333, 0.6667, 0.1051], ["Ga", 0.8333, 0.1667, 0.1051], ["N", 0.1667, 0.6667, 0.1181], ["N", 0.3333, 1.0, 0.1181], ["N", 0.1667, 0.1667, 0.1181], ["N", 0.3333, 0.5, 0.1181], ["N", 0.5, 0.8333, 0.1181], ["N", 0.5, 0.3333, 0.1181], ["N", 0.6667, 0.6667, 0.1181], ["N", 0.8333, 1.0, 0.1181], ["N", 0.6667, 0.1667, 0.1181], ["N", 0.8333, 0.5, 0.1181], ["N", 0.0, 0.8333, 0.1181], ["N", 1.0, 0.3333, 0.1181], ["Ga", 0.1667, 0.6667, 0.1577], ["Ga", 0.3333, 1.0, 0.1577], ["Ga", 0.1667, 0.1667, 0.1577], ["Ga", 0.3333, 0.5, 0.1577], ["Ga", 0.5, 0.8333, 0.1577], ["Ga", 0.5, 0.3333, 0.1577], ["Ga", 0.6667, 0.6667, 0.1577], ["Ga", 0.8333, 1.0, 0.1577], ["Ga", 0.6667, 0.1667, 0.1577], ["Ga", 0.8333, 0.5, 0.1577], ["Ga", 0.0, 0.8333, 0.1577], ["Ga", 1.0, 0.3333, 0.1577], ["N", 0.0, 0.5, 0.1707], ["N", 0.1667, 0.8333, 0.1707], ["N", 0.0, 0.0, 0.1707], ["N", 0.1667, 0.3333, 0.1707], ["N", 0.3333, 0.6667, 0.1707], ["N", 0.3333, 0.1667, 0.1707], ["N", 0.5, 0.5, 0.1707], ["N", 0.6667, 0.8333, 0.1707], ["N", 0.5, 0.0, 0.1707], ["N", 0.6667, 0.3333, 0.1707], ["N", 0.8333, 0.6667, 0.1707], ["N", 0.8333, 0.1667, 0.1707], ["Ga", 0.0, 0.5, 0.2103], ["Ga", 0.1667, 0.8333, 0.2103], ["Ga", 0.0, 0.0, 0.2103], ["Ga", 0.1667, 0.3333, 0.2103], ["Ga", 0.3333, 0.6667, 0.2103], ["Ga", 0.3333, 0.1667, 0.2103], ["Ga", 0.5, 0.5, 0.2103], ["Ga", 0.6667, 0.8333, 0.2103], ["Ga", 0.5, 0.0, 0.2103], ["Ga", 0.6667, 0.3333, 0.2103], ["Ga", 0.8333, 0.6667, 0.2103], ["Ga", 0.8333, 0.1667, 0.2103], ["N", 0.1667, 0.6667, 0.2233], ["N", 0.3333, 1.0, 0.2233], ["N", 0.1667, 0.1667, 0.2233], ["N", 0.3333, 0.5, 0.2233], ["N", 0.5, 0.8333, 0.2233], ["N", 0.5, 0.3333, 0.2233], ["N", 0.6667, 0.6667, 0.2233], ["N", 0.8333, 1.0, 0.2233], ["N", 0.6667, 0.1667, 0.2233], ["N", 0.8333, 0.5, 0.2233], ["N", 0.0, 0.8333, 0.2233], ["N", 1.0, 0.3333, 0.2233], ["H", 0.3333, 1.0, 0.2439], ["H", 0.1667, 0.1667, 0.2439], ["H", 0.3333, 0.5, 0.2439], ["H", 0.5, 0.8333, 0.2439], ["H", 0.6667, 0.6667, 0.2439], ["H", 0.6667, 0.1667, 0.2439], ["H", 0.8333, 0.5, 0.2439], ["H", 0.0, 0.8333, 0.2439], ["H", 1.0, 0.3333, 0.2439], ["N", 0.5571, 0.0562, 0.9013], ["Nd", 0.8525, 0.4243, 0.6333], ["N", 0.5034, 0.4892, 0.8479], ["N", 0.392, 0.8394, 0.8399], ["O", 0.4587, 0.1641, 0.8419], ["N", 0.1899, 0.2967, 0.8977], ["O", 0.0378, 0.8636, 0.7051], ["Nd", 0.6112, 0.6022, 0.7542], ["N", 0.1744, 0.5063, 0.5938], ["N", 0.2212, 0.9544, 0.9033], ["O", 0.0755, 0.4411, 0.6502], ["O", 0.0017, 0.3137, 0.7858], ["O", 0.1497, 0.5275, 0.7444], ["O", 0.6566, 0.3415, 0.6044], ["Nd", 0.1325, 0.268, 0.6307], ["Nd", 0.7056, 0.984, 0.7532], ["Nd", 0.6832, 0.4477, 0.9388], ["Nd", 0.7015, 0.7711, 0.9361], ["Nd", 0.5153, 0.3546, 0.8132], ["O", 0.5936, 0.564, 0.7107], ["O", 0.2695, 0.1502, 0.9628], ["N", 0.515, 0.5495, 0.9562], ["Nd", 0.2788, 0.1493, 0.8761], ["O", 0.0206, 0.676, 0.6566], ["O", 0.8916, 0.4262, 0.7082], ["Nd", 0.319, 0.7371, 0.7657], ["O", 0.4479, 0.1437, 0.7025], ["Nd", 0.3977, 0.3448, 0.6887], ["O", 0.1969, 0.0596, 0.7782], ["O", 0.3536, 0.5454, 0.788], ["Nd", 0.0552, 0.751, 0.9263], ["O", 0.584, 0.8582, 0.7936], ["O", 0.6819, 0.45, 0.6601], ["O", 0.1834, 0.4033, 0.9636], ["Nd", 0.0874, 0.2941, 0.8264], ["Nd", 0.2062, 0.3492, 0.7584], ["O", 0.0064, 0.773, 0.839], ["O", 0.4193, 0.0012, 0.7889], ["Nd", 0.9361, 0.0111, 0.6962], ["N", 0.1929, 0.3124, 0.712], ["Nd", 0.4404, 0.4823, 0.8951], ["O", 0.2897, 0.1907, 0.6513], ["O", 0.1241, 0.7376, 0.7886], ["O", 0.8712, 0.223, 0.6048], ["Nd", 0.7663, 0.6415, 0.8556], ["Nd", 0.6036, 0.5823, 0.6297], ["O", 0.4313, 0.5376, 0.6628], ["Nd", 0.4266, 0.1334, 0.7524], ["Nd", 0.6884, 0.2037, 0.699], ["O", 0.886, 0.2063, 0.8551], ["Nd", 0.9991, 0.5749, 0.8255], ["O", 0.8339, 0.6152, 0.7459], ["O", 0.9494, 0.1189, 0.6564], ["N", 0.3174, 0.7338, 0.6802], ["O", 0.2197, 0.8282, 0.9612], ["Nd", 0.2606, 0.9022, 0.6924], ["N", 0.8549, 0.6854, 0.957], ["O", 0.8869, 0.4979, 0.8679], ["Nd", 0.1354, 0.4875, 0.6965], ["O", 0.1725, 0.832, 0.6078], ["Nd", 0.5738, 0.0239, 0.8201], ["O", 0.4681, 0.6995, 0.9102], ["O", 0.867, 0.005, 0.9165], ["Nd", 0.4651, 0.6739, 0.827], ["Nd", 0.2136, 0.9472, 0.8164], ["O", 0.6584, 0.8069, 0.6082], ["N", 0.6848, 0.1983, 0.7486], ["O", 0.4982, 0.2979, 0.9052], ["Nd", 0.8865, 0.4203, 0.756], ["O", 0.7914, 0.7906, 0.6688], ["Nd", 0.3763, 0.8402, 0.8865], ["O", 0.8805, 0.9381, 0.744], ["O", 0.7485, 0.4798, 0.8153], ["O", 0.7115, 0.9987, 0.7029], ["O", 0.0179, 0.0398, 0.6064], ["O", 0.2709, 0.888, 0.7373], ["Nd", 0.0344, 0.425, 0.8899], ["O", 0.7049, 0.6186, 0.9023], ["Nd", 0.8304, 0.6199, 0.6935], ["Nd", 0.3391, 0.6343, 0.9489], ["O", 0.8366, 0.6498, 0.6076], ["O", 0.9129, 0.1668, 0.9672], ["O", 0.681, 0.1902, 0.6511], ["O", 0.5216, 0.7533, 0.7383], ["O", 0.1752, 0.6333, 0.9144], ["Nd", 0.3965, 0.0717, 0.9383], ["O", 0.8173, 0.3414, 0.9155], ["O", 0.4612, 0.3662, 0.7646], ["O", 0.1488, 0.4981, 0.8471], ["N", 0.588, 0.8972, 0.9674], ["Nd", 0.8882, 0.0107, 0.8698], ["O", 0.1067, 0.102, 0.8436], ["N", 0.6084, 0.2346, 0.963], ["O", 0.5155, 0.0097, 0.6078], ["Nd", 0.5373, 0.742, 0.6912], ["Nd", 0.4848, 0.1786, 0.6299], ["Nd", 0.036, 0.8509, 0.7532], ["O", 0.7085, 0.8198, 0.8501], ["Nd", 0.7399, 0.0305, 0.6297], ["O", 0.4308, 0.4267, 0.6024], ["Nd", 0.6614, 0.2654, 0.8776], ["Nd", 0.2231, 0.6736, 0.6344], ["Nd", 0.7289, 0.116, 0.9372], ["Nd", 0.9894, 0.8434, 0.6312], ["Nd", 0.1029, 0.1899, 0.9398]]}, "structure_after_r2scan": {"lattice_angstrom": [[9.567, 5.524, 0.0], [-9.567, 5.524, 0.0], [0.0, 0.0, 49.399]], "sites_fractional": [["Ga", 0.0213, 0.5022, 0.568], ["Ga", 0.1637, 0.8307, 0.5705], ["Ga", 0.0011, 0.0048, 0.5698], ["Ga", 0.1711, 0.3585, 0.5676], ["Ga", 0.3191, 0.6514, 0.5681], ["Ga", 0.3329, 0.1713, 0.5612], ["Ga", 0.4959, 0.486, 0.5683], ["Ga", 0.659, 0.8246, 0.5709], ["Ga", 0.4993, 0.0012, 0.5713], ["Ga", 0.6757, 0.3339, 0.5676], ["Ga", 0.833, 0.6643, 0.5692], ["Ga", 0.8369, 0.1698, 0.5687], ["N", 0.1694, 0.6756, 0.5533], ["N", 0.3303, 0.0001, 0.5566], ["N", 0.1674, 0.1785, 0.5562], ["N", 0.3436, 0.5026, 0.553], ["N", 0.4923, 0.8287, 0.5577], ["N", 0.5069, 0.3295, 0.5533], ["N", 0.6633, 0.6602, 0.5563], ["N", 0.8289, 0.9957, 0.5569], ["N", 0.667, 0.1628, 0.5554], ["N", 0.8457, 0.503, 0.5563], ["N", 0.0001, 0.8363, 0.5564], ["N", 0.9968, 0.3293, 0.5529], ["Ga", 0.1669, 0.6679, 0.5149], ["Ga", 0.333, 0.9974, 0.5158], ["Ga", 0.1642, 0.1684, 0.5154], ["Ga", 0.335, 0.5007, 0.5146], ["Ga", 0.4987, 0.8323, 0.5171], ["Ga", 0.5027, 0.3349, 0.5143], ["Ga", 0.6661, 0.6663, 0.5165], ["Ga", 0.8319, 0.9991, 0.5167], ["Ga", 0.6667, 0.1657, 0.5161], ["Ga", 0.8362, 0.5012, 0.5163], ["Ga", 0.0001, 0.8334, 0.5166], ["Ga", 0.9987, 0.3325, 0.5146], ["N", 0.0, 0.5, 0.5024], ["N", 0.1667, 0.8333, 0.5024], ["N", 0.0, 0.0, 0.5024], ["N", 0.1667, 0.3333, 0.5024], ["N", 0.3333, 0.6667, 0.5024], ["N", 0.3333, 0.1667, 0.5024], ["N", 0.5, 0.5, 0.5024], ["N", 0.6667, 0.8333, 0.5024], ["N", 0.5, 0.0, 0.5024], ["N", 0.6667, 0.3333, 0.5024], ["N", 0.8333, 0.6667, 0.5024], ["N", 0.8333, 0.1667, 0.5024], ["Ga", 0.0, 0.5, 0.4628], ["Ga", 0.1667, 0.8333, 0.4628], ["Ga", 0.0, 0.0, 0.4628], ["Ga", 0.1667, 0.3333, 0.4628], ["Ga", 0.3333, 0.6667, 0.4628], ["Ga", 0.3333, 0.1667, 0.4628], ["Ga", 0.5, 0.5, 0.4628], ["Ga", 0.6667, 0.8333, 0.4628], ["Ga", 0.5, 0.0, 0.4628], ["Ga", 0.6667, 0.3333, 0.4628], ["Ga", 0.8333, 0.6667, 0.4628], ["Ga", 0.8333, 0.1667, 0.4628], ["N", 0.1667, 0.6667, 0.4499], ["N", 0.3333, 1.0, 0.4499], ["N", 0.1667, 0.1667, 0.4499], ["N", 0.3333, 0.5, 0.4499], ["N", 0.5, 0.8333, 0.4499], ["N", 0.5, 0.3333, 0.4499], ["N", 0.6667, 0.6667, 0.4499], ["N", 0.8333, 1.0, 0.4499], ["N", 0.6667, 0.1667, 0.4499], ["N", 0.8333, 0.5, 0.4499], ["N", 0.0, 0.8333, 0.4499], ["N", 1.0, 0.3333, 0.4499], ["Ga", 0.1667, 0.6667, 0.4102], ["Ga", 0.3333, 1.0, 0.4102], ["Ga", 0.1667, 0.1667, 0.4102], ["Ga", 0.3333, 0.5, 0.4102], ["Ga", 0.5, 0.8333, 0.4102], ["Ga", 0.5, 0.3333, 0.4102], ["Ga", 0.6667, 0.6667, 0.4102], ["Ga", 0.8333, 1.0, 0.4102], ["Ga", 0.6667, 0.1667, 0.4102], ["Ga", 0.8333, 0.5, 0.4102], ["Ga", 0.0, 0.8333, 0.4102], ["Ga", 1.0, 0.3333, 0.4102], ["N", 0.0, 0.5, 0.3973], ["N", 0.1667, 0.8333, 0.3973], ["N", 0.0, 0.0, 0.3973], ["N", 0.1667, 0.3333, 0.3973], ["N", 0.3333, 0.6667, 0.3973], ["N", 0.3333, 0.1667, 0.3973], ["N", 0.5, 0.5, 0.3973], ["N", 0.6667, 0.8333, 0.3973], ["N", 0.5, 0.0, 0.3973], ["N", 0.6667, 0.3333, 0.3973], ["N", 0.8333, 0.6667, 0.3973], ["N", 0.8333, 0.1667, 0.3973], ["Ga", 0.0, 0.5, 0.3577], ["Ga", 0.1667, 0.8333, 0.3577], ["Ga", 0.0, 0.0, 0.3577], ["Ga", 0.1667, 0.3333, 0.3577], ["Ga", 0.3333, 0.6667, 0.3577], ["Ga", 0.3333, 0.1667, 0.3577], ["Ga", 0.5, 0.5, 0.3577], ["Ga", 0.6667, 0.8333, 0.3577], ["Ga", 0.5, 0.0, 0.3577], ["Ga", 0.6667, 0.3333, 0.3577], ["Ga", 0.8333, 0.6667, 0.3577], ["Ga", 0.8333, 0.1667, 0.3577], ["N", 0.1667, 0.6667, 0.3447], ["N", 0.3333, 1.0, 0.3447], ["N", 0.1667, 0.1667, 0.3447], ["N", 0.3333, 0.5, 0.3447], ["N", 0.5, 0.8333, 0.3447], ["N", 0.5, 0.3333, 0.3447], ["N", 0.6667, 0.6667, 0.3447], ["N", 0.8333, 1.0, 0.3447], ["N", 0.6667, 0.1667, 0.3447], ["N", 0.8333, 0.5, 0.3447], ["N", 0.0, 0.8333, 0.3447], ["N", 1.0, 0.3333, 0.3447], ["H", 0.3333, 1.0, 0.3241], ["H", 0.1667, 0.1667, 0.3241], ["H", 0.3333, 0.5, 0.3241], ["H", 0.5, 0.8333, 0.3241], ["H", 0.6667, 0.6667, 0.3241], ["H", 0.6667, 0.1667, 0.3241], ["H", 0.8333, 0.5, 0.3241], ["H", 0.0, 0.8333, 0.3241], ["H", 1.0, 0.3333, 0.3241], ["Ga", 0.9951, 0.4994, 0.0062], ["Ga", 0.1777, 0.8432, 0.997], ["Ga", 0.9994, 0.0025, 0.0056], ["Ga", 0.1688, 0.3433, 0.9982], ["Ga", 0.3386, 0.6766, 0.0093], ["Ga", 0.3278, 0.1718, 0.9979], ["Ga", 0.5092, 0.5053, 0.994], ["Ga", 0.6528, 0.8358, 0.9975], ["Ga", 0.5142, 0.0189, 0.9965], ["Ga", 0.6531, 0.3093, 0.9986], ["Ga", 0.8345, 0.6705, 0.994], ["Ga", 0.8459, 0.1659, 0.0001], ["N", 0.1643, 0.6698, 0.0127], ["N", 0.3393, 0.0085, 0.0115], ["N", 0.1636, 0.1749, 0.0135], ["N", 0.3404, 0.5072, 0.0121], ["N", 0.4981, 0.8464, 0.0154], ["N", 0.4981, 0.336, 0.0115], ["N", 0.6698, 0.6731, 0.0106], ["N", 0.8287, 0.9929, 0.0139], ["N", 0.6809, 0.1654, 0.0147], ["N", 0.8245, 0.4957, 0.0107], ["N", 0.006, 0.8353, 0.0109], ["N", 0.0049, 0.3389, 0.0139], ["Ga", 0.1656, 0.6684, 0.0538], ["Ga", 0.3358, 0.0018, 0.0511], ["Ga", 0.168, 0.1685, 0.0529], ["Ga", 0.3353, 0.498, 0.0523], ["Ga", 0.5036, 0.8385, 0.0538], ["Ga", 0.4994, 0.3343, 0.0511], ["Ga", 0.6668, 0.6677, 0.0503], ["Ga", 0.8309, 0.9985, 0.053], ["Ga", 0.6678, 0.1658, 0.0529], ["Ga", 0.8284, 0.4991, 0.0518], ["Ga", 0.0001, 0.8315, 0.0517], ["Ga", 0.0003, 0.3319, 0.0532], ["N", 0.0, 0.5, 0.0655], ["N", 0.1667, 0.8333, 0.0655], ["N", 0.0, 0.0, 0.0655], ["N", 0.1667, 0.3333, 0.0655], ["N", 0.3333, 0.6667, 0.0655], ["N", 0.3333, 0.1667, 0.0655], ["N", 0.5, 0.5, 0.0655], ["N", 0.6667, 0.8333, 0.0655], ["N", 0.5, 0.0, 0.0655], ["N", 0.6667, 0.3333, 0.0655], ["N", 0.8333, 0.6667, 0.0655], ["N", 0.8333, 0.1667, 0.0655], ["Ga", 0.0, 0.5, 0.1051], ["Ga", 0.1667, 0.8333, 0.1051], ["Ga", 0.0, 0.0, 0.1051], ["Ga", 0.1667, 0.3333, 0.1051], ["Ga", 0.3333, 0.6667, 0.1051], ["Ga", 0.3333, 0.1667, 0.1051], ["Ga", 0.5, 0.5, 0.1051], ["Ga", 0.6667, 0.8333, 0.1051], ["Ga", 0.5, 0.0, 0.1051], ["Ga", 0.6667, 0.3333, 0.1051], ["Ga", 0.8333, 0.6667, 0.1051], ["Ga", 0.8333, 0.1667, 0.1051], ["N", 0.1667, 0.6667, 0.1181], ["N", 0.3333, 1.0, 0.1181], ["N", 0.1667, 0.1667, 0.1181], ["N", 0.3333, 0.5, 0.1181], ["N", 0.5, 0.8333, 0.1181], ["N", 0.5, 0.3333, 0.1181], ["N", 0.6667, 0.6667, 0.1181], ["N", 0.8333, 1.0, 0.1181], ["N", 0.6667, 0.1667, 0.1181], ["N", 0.8333, 0.5, 0.1181], ["N", 0.0, 0.8333, 0.1181], ["N", 1.0, 0.3333, 0.1181], ["Ga", 0.1667, 0.6667, 0.1577], ["Ga", 0.3333, 1.0, 0.1577], ["Ga", 0.1667, 0.1667, 0.1577], ["Ga", 0.3333, 0.5, 0.1577], ["Ga", 0.5, 0.8333, 0.1577], ["Ga", 0.5, 0.3333, 0.1577], ["Ga", 0.6667, 0.6667, 0.1577], ["Ga", 0.8333, 1.0, 0.1577], ["Ga", 0.6667, 0.1667, 0.1577], ["Ga", 0.8333, 0.5, 0.1577], ["Ga", 0.0, 0.8333, 0.1577], ["Ga", 1.0, 0.3333, 0.1577], ["N", 0.0, 0.5, 0.1707], ["N", 0.1667, 0.8333, 0.1707], ["N", 0.0, 0.0, 0.1707], ["N", 0.1667, 0.3333, 0.1707], ["N", 0.3333, 0.6667, 0.1707], ["N", 0.3333, 0.1667, 0.1707], ["N", 0.5, 0.5, 0.1707], ["N", 0.6667, 0.8333, 0.1707], ["N", 0.5, 0.0, 0.1707], ["N", 0.6667, 0.3333, 0.1707], ["N", 0.8333, 0.6667, 0.1707], ["N", 0.8333, 0.1667, 0.1707], ["Ga", 0.0, 0.5, 0.2103], ["Ga", 0.1667, 0.8333, 0.2103], ["Ga", 0.0, 0.0, 0.2103], ["Ga", 0.1667, 0.3333, 0.2103], ["Ga", 0.3333, 0.6667, 0.2103], ["Ga", 0.3333, 0.1667, 0.2103], ["Ga", 0.5, 0.5, 0.2103], ["Ga", 0.6667, 0.8333, 0.2103], ["Ga", 0.5, 0.0, 0.2103], ["Ga", 0.6667, 0.3333, 0.2103], ["Ga", 0.8333, 0.6667, 0.2103], ["Ga", 0.8333, 0.1667, 0.2103], ["N", 0.1667, 0.6667, 0.2233], ["N", 0.3333, 1.0, 0.2233], ["N", 0.1667, 0.1667, 0.2233], ["N", 0.3333, 0.5, 0.2233], ["N", 0.5, 0.8333, 0.2233], ["N", 0.5, 0.3333, 0.2233], ["N", 0.6667, 0.6667, 0.2233], ["N", 0.8333, 1.0, 0.2233], ["N", 0.6667, 0.1667, 0.2233], ["N", 0.8333, 0.5, 0.2233], ["N", 0.0, 0.8333, 0.2233], ["N", 1.0, 0.3333, 0.2233], ["H", 0.3333, 1.0, 0.2439], ["H", 0.1667, 0.1667, 0.2439], ["H", 0.3333, 0.5, 0.2439], ["H", 0.5, 0.8333, 0.2439], ["H", 0.6667, 0.6667, 0.2439], ["H", 0.6667, 0.1667, 0.2439], ["H", 0.8333, 0.5, 0.2439], ["H", 0.0, 0.8333, 0.2439], ["H", 1.0, 0.3333, 0.2439], ["N", 0.5253, 0.0208, 0.9042], ["Nd", 0.8367, 0.4037, 0.6384], ["N", 0.5143, 0.4755, 0.8459], ["N", 0.4088, 0.8038, 0.8421], ["O", 0.4448, 0.143, 0.8423], ["N", 0.1843, 0.2899, 0.8967], ["O", 0.0067, 0.8355, 0.7024], ["Nd", 0.5818, 0.5842, 0.753], ["N", 0.1712, 0.503, 0.5944], ["N", 0.1664, 0.973, 0.9083], ["O", 0.0537, 0.4171, 0.6517], ["O", 0.9692, 0.2926, 0.7829], ["O", 0.1091, 0.5237, 0.7463], ["O", 0.681, 0.3472, 0.604], ["Nd", 0.0967, 0.239, 0.6325], ["Nd", 0.68, 0.9632, 0.7529], ["Nd", 0.6702, 0.4262, 0.9379], ["Nd", 0.702, 0.7513, 0.9341], ["Nd", 0.5217, 0.3358, 0.8127], ["O", 0.5705, 0.5534, 0.7096], ["O", 0.2571, 0.1458, 0.9635], ["N", 0.5142, 0.5217, 0.9557], ["Nd", 0.2484, 0.1339, 0.8743], ["O", 0.9824, 0.6369, 0.6552], ["O", 0.8492, 0.402, 0.7063], ["Nd", 0.2891, 0.7295, 0.7659], ["O", 0.4205, 0.136, 0.7043], ["Nd", 0.3797, 0.3513, 0.6876], ["O", 0.1532, 0.0279, 0.7765], ["O", 0.3553, 0.5608, 0.7836], ["Nd", 0.0536, 0.75, 0.9273], ["O", 0.6108, 0.8725, 0.7952], ["O", 0.6413, 0.4306, 0.6588], ["O", 0.1793, 0.3851, 0.9623], ["Nd", 0.0139, 0.2415, 0.8244], ["Nd", 0.1873, 0.3663, 0.7593], ["O", 0.9962, 0.7467, 0.841], ["O", 0.3815, 0.9673, 0.7894], ["Nd", 0.8769, 0.9542, 0.6939], ["N", 0.2041, 0.3538, 0.7132], ["Nd", 0.4385, 0.46, 0.8913], ["O", 0.278, 0.2003, 0.6505], ["O", 0.0901, 0.7246, 0.7878], ["O", 0.866, 0.1995, 0.6059], ["Nd", 0.7626, 0.6137, 0.8577], ["Nd", 0.5984, 0.5969, 0.6316], ["O", 0.4199, 0.5463, 0.6611], ["Nd", 0.3983, 0.116, 0.7532], ["Nd", 0.651, 0.1775, 0.7007], ["O", 0.8165, 0.1483, 0.8515], ["Nd", 0.9809, 0.553, 0.8233], ["O", 0.8033, 0.5935, 0.7446], ["O", 0.9151, 0.083, 0.6562], ["N", 0.2829, 0.7227, 0.6815], ["O", 0.2155, 0.8377, 0.9607], ["Nd", 0.2381, 0.9007, 0.6932], ["N", 0.8476, 0.6662, 0.9561], ["O", 0.8494, 0.4552, 0.8652], ["Nd", 0.1014, 0.4826, 0.6987], ["O", 0.1503, 0.8009, 0.6078], ["Nd", 0.5472, 0.0047, 0.8206], ["O", 0.4685, 0.6693, 0.9078], ["O", 0.8446, 0.9867, 0.9164], ["Nd", 0.4962, 0.6754, 0.8233], ["Nd", 0.1736, 0.9266, 0.8139], ["O", 0.638, 0.8104, 0.6083], ["N", 0.6477, 0.1713, 0.7493], ["O", 0.4847, 0.2769, 0.905], ["Nd", 0.8432, 0.3982, 0.7573], ["O", 0.77, 0.7614, 0.666], ["Nd", 0.3766, 0.7994, 0.8873], ["O", 0.8377, 0.8965, 0.7411], ["O", 0.7542, 0.4479, 0.8062], ["O", 0.67, 0.9698, 0.6995], ["O", 0.0297, 0.0274, 0.6063], ["O", 0.2415, 0.8779, 0.7371], ["Nd", 0.0141, 0.4152, 0.8888], ["O", 0.696, 0.5852, 0.9027], ["Nd", 0.7972, 0.5921, 0.6939], ["Nd", 0.3548, 0.6005, 0.9479], ["O", 0.8175, 0.6639, 0.6063], ["O", 0.9019, 0.1516, 0.9661], ["O", 0.6606, 0.1849, 0.6532], ["O", 0.4938, 0.7479, 0.74], ["O", 0.1586, 0.6272, 0.9095], ["Nd", 0.373, 0.064, 0.9354], ["O", 0.7965, 0.3093, 0.9153], ["O", 0.4482, 0.3492, 0.7678], ["O", 0.0902, 0.4443, 0.8446], ["N", 0.5854, 0.8502, 0.9628], ["Nd", 0.8638, 0.9858, 0.8698], ["O", 0.072, 0.0756, 0.8427], ["N", 0.5811, 0.193, 0.9661], ["O", 0.506, 0.0277, 0.608], ["Nd", 0.4915, 0.725, 0.6935], ["Nd", 0.4876, 0.218, 0.6298], ["Nd", 0.0056, 0.8255, 0.7509], ["O", 0.7119, 0.79, 0.851], ["Nd", 0.7056, 0.024, 0.631], ["O", 0.4526, 0.4154, 0.6033], ["Nd", 0.6367, 0.2269, 0.8786], ["Nd", 0.1929, 0.6456, 0.6362], ["Nd", 0.7061, 0.0817, 0.9372], ["Nd", 0.9773, 0.8261, 0.6315], ["Nd", 0.0916, 0.1673, 0.9369]]}, "definitions": "The barrier for holes is the channel's valence edge less the insulator's, and that for electrons is the insulator's conduction edge less the channel's. By our own rule, the glass's valence edge passes over one filled level for every 20 anions, which in oxides usually puts it 0.2 to 0.7 eV under the highest, and with nitrogen can put it further. Its conduction edge passes over up to as many empty levels that are spread over fewer than ten atoms.", "notes_on_the_results": {"caveats": ["Half or more of this design's stacks partly crystallised, so its mean barriers aren't those of a wholly amorphous insulator."]}, "run_times": ["r²SCAN and HSE06 on the channel's crystal in our DFT code (4 atoms): 11 s on 16 vCPUs (Intel Xeon).", "melt, quench and vibrations of the glass with PET-MAD, 6 runs (97 atoms): 1,545 to 2,560 s each on 4 vCPUs (AMD EPYC).", "r²SCAN relaxation of the glass in our DFT code, 6 runs (97 atoms): 160 to 1,041 s each on 16 vCPUs (AMD EPYC, Intel Xeon).", "levels of the glass in our DFT code, once with HSE06 and twice with dielectric-dependent PBE0, 6 runs (97 atoms): 299 to 508 s each on 16 vCPUs (AMD EPYC).", "melt and quench of the insulator on the channel with PET-MAD, 10 runs (273 atoms): 1,044 to 17,045 s each on 16 vCPUs (AMD EPYC, Intel Xeon).", "r²SCAN relaxation of the stack in our DFT code, 10 runs (363 atoms): 685 to 1,256 s each on 16 vCPUs (AMD EPYC, Intel Xeon)."]}